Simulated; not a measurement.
{"series": "dissociative adsorption, as the site changes (reaction: PH₂C(CH₃)₃(g) → PHC(CH₃)₃* + H*; crystal: Ge; face: (001)-2×1; cover of the other sites: none)", "what_changes": "the site", "about": "These values are gathered from the members' own records, and the series may have further members that aren't given here. A pair of members is compared in the methods that have both. The methods disagree on it if two put it in opposite orders, each by more than any stated margin, and it's otherwise too close to tell if one is within that margin. Signs are counted likewise. A percentage is null where the mean size is within the margin. Agreement between methods doesn't show that they're right.", "quantities": [{"quantity": "the barrier from the lowest earlier minimum on the surface to the saddle, in eV", "methods_and_checks": ["Plane-wave PAW DFT on slabs in the DFT code, with no zero-point terms. A learned potential proposed the structures, r²SCAN+rVV10 converged them, and any other method is a single point on those. This sort of step missed our check against measurements. Against 3 measured activation energies of hydrides' and HCl's sticking on Si(001) and Ge(001), with zero-point terms added and the lowest of our mechanisms for each, r²SCAN+rVV10 was off by 0.33 eV on average (98% of their mean size), and too low in each. On the same structures the error was 0.26 eV (77%) in HSE06-D3(BJ), 0.21 eV (62%) in rev-vdW-DF2, 0.19 eV (57%) in RPBE. An apparent activation energy of sticking is only a rough measure of the saddle's energy from the gas. RPBE has no dispersion term, so can put a state that dispersion binds, as it does a large adsorbed molecule, far too high. The methods' agreement is therefore also counted without it."], "members": [{"member": "at neighbouring atoms of two dimers in one row (bare Ge and bare Ge)", "r²SCAN+rVV10": 0.83, "HSE06-D3(BJ)": 0.95, "rev-vdW-DF2": 0.82, "RPBE": 0.87}, {"member": "at the two atoms of one dimer (bare Ge and bare Ge)", "r²SCAN+rVV10": 0.89, "HSE06-D3(BJ)": 1.01, "rev-vdW-DF2": 0.87, "RPBE": 0.79}], "agreement": {"margin": 0.03, "all methods but RPBE": {"on_each_member's_sign": {"agree": 2, "disagree": 0}, "on_each_pair's_order": {"agree": 1, "disagree": 0}}, "all methods": {"on_each_member's_sign": {"agree": 2, "disagree": 0}, "on_each_pair's_order": {"agree": 0, "disagree": 1}}, "HSE06-D3(BJ) against r²SCAN+rVV10": {"on_each_member's_sign": {"agree": 2, "disagree": 0}, "on_each_pair's_order": {"agree": 1, "disagree": 0}, "mean_difference": 0.12, "mean_absolute_difference_as_percent_of_the_mean_size": 14.0, "mean_absolute_difference_in_changes_between_members_as_percent_of_their_mean_size": 0.0}, "rev-vdW-DF2 against r²SCAN+rVV10": {"on_each_member's_sign": {"agree": 2, "disagree": 0}, "on_each_pair's_order": {"agree": 1, "disagree": 0}, "mean_difference": -0.015, "mean_absolute_difference_as_percent_of_the_mean_size": 1.7, "mean_absolute_difference_in_changes_between_members_as_percent_of_their_mean_size": 16.7}, "RPBE against r²SCAN+rVV10": {"on_each_member's_sign": {"agree": 2, "disagree": 0}, "on_each_pair's_order": {"agree": 0, "disagree": 1}, "mean_difference": -0.03, "mean_absolute_difference_as_percent_of_the_mean_size": 8.1, "mean_absolute_difference_in_changes_between_members_as_percent_of_their_mean_size": 233.3}}}, {"quantity": "the largest rise on the whole way from the reactants to the products, any desorption included, in eV", "methods_and_checks": ["Plane-wave PAW DFT on slabs in the DFT code, with no zero-point terms. A learned potential proposed the structures, r²SCAN+rVV10 converged them, and any other method is a single point on those. This sort of step missed our check against measurements. Against 3 measured activation energies of hydrides' and HCl's sticking on Si(001) and Ge(001), with zero-point terms added and the lowest of our mechanisms for each, r²SCAN+rVV10 was off by 0.33 eV on average (98% of their mean size), and too low in each. On the same structures the error was 0.26 eV (77%) in HSE06-D3(BJ), 0.21 eV (62%) in rev-vdW-DF2, 0.19 eV (57%) in RPBE. An apparent activation energy of sticking is only a rough measure of the saddle's energy from the gas. RPBE has no dispersion term, so can put a state that dispersion binds, as it does a large adsorbed molecule, far too high. The methods' agreement is therefore also counted without it."], "members": [{"member": "at neighbouring atoms of two dimers in one row (bare Ge and bare Ge)", "r²SCAN+rVV10": 0.83, "HSE06-D3(BJ)": 0.95, "rev-vdW-DF2": 0.82, "RPBE": 0.87}, {"member": "at the two atoms of one dimer (bare Ge and bare Ge)", "r²SCAN+rVV10": 0.89, "HSE06-D3(BJ)": 1.01, "rev-vdW-DF2": 0.87, "RPBE": 0.79}], "agreement": {"margin": 0.03, "all methods but RPBE": {"on_each_member's_sign": {"agree": 2, "disagree": 0}, "on_each_pair's_order": {"agree": 1, "disagree": 0}}, "all methods": {"on_each_member's_sign": {"agree": 2, "disagree": 0}, "on_each_pair's_order": {"agree": 0, "disagree": 1}}, "HSE06-D3(BJ) against r²SCAN+rVV10": {"on_each_member's_sign": {"agree": 2, "disagree": 0}, "on_each_pair's_order": {"agree": 1, "disagree": 0}, "mean_difference": 0.12, "mean_absolute_difference_as_percent_of_the_mean_size": 14.0, "mean_absolute_difference_in_changes_between_members_as_percent_of_their_mean_size": 0.0}, "rev-vdW-DF2 against r²SCAN+rVV10": {"on_each_member's_sign": {"agree": 2, "disagree": 0}, "on_each_pair's_order": {"agree": 1, "disagree": 0}, "mean_difference": -0.015, "mean_absolute_difference_as_percent_of_the_mean_size": 1.7, "mean_absolute_difference_in_changes_between_members_as_percent_of_their_mean_size": 16.7}, "RPBE against r²SCAN+rVV10": {"on_each_member's_sign": {"agree": 2, "disagree": 0}, "on_each_pair's_order": {"agree": 0, "disagree": 1}, "mean_difference": -0.03, "mean_absolute_difference_as_percent_of_the_mean_size": 8.1, "mean_absolute_difference_in_changes_between_members_as_percent_of_their_mean_size": 233.3}}}, {"quantity": "the saddle's energy from the gas, in eV", "methods_and_checks": ["Plane-wave PAW DFT on slabs in the DFT code, with no zero-point terms. A learned potential proposed the structures, r²SCAN+rVV10 converged them, and any other method is a single point on those. This sort of step missed our check against measurements. Against 3 measured activation energies of hydrides' and HCl's sticking on Si(001) and Ge(001), with zero-point terms added and the lowest of our mechanisms for each, r²SCAN+rVV10 was off by 0.33 eV on average (98% of their mean size), and too low in each. On the same structures the error was 0.26 eV (77%) in HSE06-D3(BJ), 0.21 eV (62%) in rev-vdW-DF2, 0.19 eV (57%) in RPBE. An apparent activation energy of sticking is only a rough measure of the saddle's energy from the gas. RPBE has no dispersion term, so can put a state that dispersion binds, as it does a large adsorbed molecule, far too high. The methods' agreement is therefore also counted without it."], "members": [{"member": "at neighbouring atoms of two dimers in one row (bare Ge and bare Ge)", "r²SCAN+rVV10": -0.73, "HSE06-D3(BJ)": -0.73, "rev-vdW-DF2": -0.42, "RPBE": 0.48}, {"member": "at the two atoms of one dimer (bare Ge and bare Ge)", "r²SCAN+rVV10": -0.66, "HSE06-D3(BJ)": -0.68, "rev-vdW-DF2": -0.37, "RPBE": 0.4}], "agreement": {"margin": 0.03, "all methods but RPBE": {"on_each_member's_sign": {"agree": 2, "disagree": 0}, "on_each_pair's_order": {"agree": 1, "disagree": 0}}, "all methods": {"on_each_member's_sign": {"agree": 0, "disagree": 2}, "on_each_pair's_order": {"agree": 0, "disagree": 1}}, "HSE06-D3(BJ) against r²SCAN+rVV10": {"on_each_member's_sign": {"agree": 2, "disagree": 0}, "on_each_pair's_order": {"agree": 1, "disagree": 0}, "mean_difference": -0.01, "mean_absolute_difference_as_percent_of_the_mean_size": 1.4, "mean_absolute_difference_in_changes_between_members_as_percent_of_their_mean_size": 28.6}, "rev-vdW-DF2 against r²SCAN+rVV10": {"on_each_member's_sign": {"agree": 2, "disagree": 0}, "on_each_pair's_order": {"agree": 1, "disagree": 0}, "mean_difference": 0.3, "mean_absolute_difference_as_percent_of_the_mean_size": 43.2, "mean_absolute_difference_in_changes_between_members_as_percent_of_their_mean_size": 28.6}, "RPBE against r²SCAN+rVV10": {"on_each_member's_sign": {"agree": 0, "disagree": 2}, "on_each_pair's_order": {"agree": 0, "disagree": 1}, "mean_difference": 1.14, "mean_absolute_difference_as_percent_of_the_mean_size": 163.3, "mean_absolute_difference_in_changes_between_members_as_percent_of_their_mean_size": 214.3}}}, {"quantity": "the adsorption energy, in eV", "methods_and_checks": ["Plane-wave PAW DFT on slabs in the DFT code, with no zero-point terms. A learned potential proposed the structures, r²SCAN+rVV10 converged them, and any other method is a single point on those. This sort of step missed our check against measurements. Against 3 measured activation energies of hydrides' and HCl's sticking on Si(001) and Ge(001), with zero-point terms added and the lowest of our mechanisms for each, r²SCAN+rVV10 was off by 0.33 eV on average (98% of their mean size), and too low in each. On the same structures the error was 0.26 eV (77%) in HSE06-D3(BJ), 0.21 eV (62%) in rev-vdW-DF2, 0.19 eV (57%) in RPBE. An apparent activation energy of sticking is only a rough measure of the saddle's energy from the gas. RPBE has no dispersion term, so can put a state that dispersion binds, as it does a large adsorbed molecule, far too high. The methods' agreement is therefore also counted without it."], "members": [{"member": "at neighbouring atoms of two dimers in one row (bare Ge and bare Ge)", "r²SCAN+rVV10": -1.55, "HSE06-D3(BJ)": -1.69, "rev-vdW-DF2": -1.24, "RPBE": -0.39}, {"member": "at the two atoms of one dimer (bare Ge and bare Ge)", "r²SCAN+rVV10": -1.55, "HSE06-D3(BJ)": -1.69, "rev-vdW-DF2": -1.24, "RPBE": -0.39}], "agreement": {"margin": 0.03, "all methods but RPBE": {"on_each_member's_sign": {"agree": 2, "disagree": 0}, "on_each_pair's_order": {"agree": 0, "disagree": 0, "too_close_to_tell": 1}}, "all methods": {"on_each_member's_sign": {"agree": 2, "disagree": 0}, "on_each_pair's_order": {"agree": 0, "disagree": 0, "too_close_to_tell": 1}}, "HSE06-D3(BJ) against r²SCAN+rVV10": {"on_each_member's_sign": {"agree": 2, "disagree": 0}, "on_each_pair's_order": {"agree": 0, "disagree": 0, "too_close_to_tell": 1}, "mean_difference": -0.14, "mean_absolute_difference_as_percent_of_the_mean_size": 9.0, "mean_absolute_difference_in_changes_between_members_as_percent_of_their_mean_size": null}, "rev-vdW-DF2 against r²SCAN+rVV10": {"on_each_member's_sign": {"agree": 2, "disagree": 0}, "on_each_pair's_order": {"agree": 0, "disagree": 0, "too_close_to_tell": 1}, "mean_difference": 0.31, "mean_absolute_difference_as_percent_of_the_mean_size": 20.0, "mean_absolute_difference_in_changes_between_members_as_percent_of_their_mean_size": null}, "RPBE against r²SCAN+rVV10": {"on_each_member's_sign": {"agree": 2, "disagree": 0}, "on_each_pair's_order": {"agree": 0, "disagree": 0, "too_close_to_tell": 1}, "mean_difference": 1.16, "mean_absolute_difference_as_percent_of_the_mean_size": 74.8, "mean_absolute_difference_in_changes_between_members_as_percent_of_their_mean_size": null}}}, {"quantity": "the reaction energy, in eV", "methods_and_checks": ["Plane-wave PAW DFT on slabs in the DFT code, with no zero-point terms. A learned potential proposed the structures, r²SCAN+rVV10 converged them, and any other method is a single point on those. This sort of step missed our check against measurements. Against 3 measured activation energies of hydrides' and HCl's sticking on Si(001) and Ge(001), with zero-point terms added and the lowest of our mechanisms for each, r²SCAN+rVV10 was off by 0.33 eV on average (98% of their mean size), and too low in each. On the same structures the error was 0.26 eV (77%) in HSE06-D3(BJ), 0.21 eV (62%) in rev-vdW-DF2, 0.19 eV (57%) in RPBE. An apparent activation energy of sticking is only a rough measure of the saddle's energy from the gas. RPBE has no dispersion term, so can put a state that dispersion binds, as it does a large adsorbed molecule, far too high. The methods' agreement is therefore also counted without it."], "members": [{"member": "at neighbouring atoms of two dimers in one row (bare Ge and bare Ge)", "r²SCAN+rVV10": -1.54, "HSE06-D3(BJ)": -1.6, "rev-vdW-DF2": -1.18, "RPBE": -0.42}, {"member": "at the two atoms of one dimer (bare Ge and bare Ge)", "r²SCAN+rVV10": -1.84, "HSE06-D3(BJ)": -1.92, "rev-vdW-DF2": -1.42, "RPBE": -0.53}], "agreement": {"margin": 0.03, "all methods but RPBE": {"on_each_member's_sign": {"agree": 2, "disagree": 0}, "on_each_pair's_order": {"agree": 1, "disagree": 0}}, "all methods": {"on_each_member's_sign": {"agree": 2, "disagree": 0}, "on_each_pair's_order": {"agree": 1, "disagree": 0}}, "HSE06-D3(BJ) against r²SCAN+rVV10": {"on_each_member's_sign": {"agree": 2, "disagree": 0}, "on_each_pair's_order": {"agree": 1, "disagree": 0}, "mean_difference": -0.07, "mean_absolute_difference_as_percent_of_the_mean_size": 4.1, "mean_absolute_difference_in_changes_between_members_as_percent_of_their_mean_size": 6.7}, "rev-vdW-DF2 against r²SCAN+rVV10": {"on_each_member's_sign": {"agree": 2, "disagree": 0}, "on_each_pair's_order": {"agree": 1, "disagree": 0}, "mean_difference": 0.39, "mean_absolute_difference_as_percent_of_the_mean_size": 23.1, "mean_absolute_difference_in_changes_between_members_as_percent_of_their_mean_size": 20.0}, "RPBE against r²SCAN+rVV10": {"on_each_member's_sign": {"agree": 2, "disagree": 0}, "on_each_pair's_order": {"agree": 1, "disagree": 0}, "mean_difference": 1.22, "mean_absolute_difference_as_percent_of_the_mean_size": 71.9, "mean_absolute_difference_in_changes_between_members_as_percent_of_their_mean_size": 63.3}}}]}